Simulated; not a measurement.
{"formula": "Fe3O4", "space_group": "Fd-3m", "property": "the elastic constants, and the bulk, shear and Young's moduli", "method": {"name": "small strains, starting from the crystal as relaxed in AM05", "program": "VASP 6.6.1", "run_in": "AM05", "as_run": ["VASP strained the relaxed crystal, in AM05."], "in_general": "The cell is strained slightly along each independent direction, its atoms are relaxed, and the elastic constants are read from the stresses, in the ground state's own method and magnetic order. The moduli are Hill's means for a dense polycrystal at 0 K. They say how a perfect crystal gives at first, and nothing of when it yields or breaks. Our DFT code, VASP or ABINIT gives the forces and stresses, and our own scripts fit the constants to them. Outside our DFT code they also relax the atoms, and they correct VASP's stress for its cutoff.", "caveats": ["The ground state's runs didn't search the filling of the open d or f shell, so a state of lower energy, perhaps with a gap, may have been missed."]}, "notes": ["VASP strained the relaxed crystal, in AM05."], "values": {"bulk_modulus_in_GPa": 178, "shear_modulus_in_GPa": 57, "Young's_modulus_in_GPa": 155}, "structure": {"origin_choice": 2, "cell": {"a": 8.266}, "sites": [["Fe", "8a", 0.125, 0.125, 0.125], ["Fe", "16d", 0.5, 0.5, 0.5], ["O", "32e", 0.2544, 0.2544, 0.2544]], "relaxed_in": "AM05", "starting_structure": "a measured one from the Crystallography Open Database"}, "notes_on_the_results": {"notes": ["Elastic constants in GPa (atoms relaxed under strains of about 2%): C₁₁ = 243, C₁₂ = 145, C₄₄ = 63.4.", "A polycrystal, by Hill's mean: bulk modulus 178 GPa, shear modulus 57.2 GPa, Young's modulus 155 GPa, Poisson's ratio 0.35."]}, "run_times": {"this_calculation": ["The learned potential PET-OMat, finite-difference Hessian to precondition DFT's relaxation, 3 runs (14 atoms): 8 to 9 s each on 4 vCPUs (AMD EPYC), summing to 25 s.", "VASP, AM05 relaxation in a fixed cell for the elastic constants, 3 runs (14 atoms, 10×10×10 k-mesh, spin-polarised): from 8.5 min (3 steps) to 2.9 h (7 steps) on 16 vCPUs (AMD EPYC), summing to 4.1 h.", "Together these used 66 vCPU-hours."]}}